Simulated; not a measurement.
{"formula": "CaB2C2", "space_group": "I4/mcm", "property": "relaxed structure and formation energy", "method": {"name": "r²SCAN", "program": "dft", "known_error": "On alloys and other crystals with few anions or none in our tests, it missed measured formation enthalpies by 0.05 eV per atom and volumes by 1.5% on average. Its competing phases and elements may have used one too. Put on one zero, their energies agreed within 0.13 meV per atom in nine of ten, but about one magnetic run in fifty ended in another state."}, "notes": ["A learned potential took the relaxation's first steps, and DFT finished it. No distortion of lower symmetry was looked for, except any that an order of spins or orbitals brings, so the crystal may be unstable against one.", "The hull is built from a list of measured and predicted phases of these elements, in the same method. Most of those were relaxed by a learned potential and then loosely by DFT, which in a few left the potential's cell as it was.", "The formation energy is relative to fcc Ca, α-rhombohedral B and graphite."], "caution": "Some of these results are doubtful; see the notes after them.", "values": {"formation_energy_eV_per_atom": -0.431, "energy_above_hull_meV_per_atom": 0, "cohesive_energy_eV_per_atom": 6.37, "band_gap_eV": 0.67, "gap_is_direct": false, "least_direct_gap_eV": 1.03, "density_g_per_cm3": 2.7, "volume_Å3_per_atom": 10.56, "magnetic_order": "none", "dimensions_of_bonding": 3, "is_polar": false, "nearest_neighbours_Å": {"B–C": 1.53, "Ca–C": 2.73}, "neighbours": {"Ca": "8 C at 2.73 Å", "B": "3 C (1 at 1.53 and 2 at 1.60 Å) and 1 B at 2.09 Å", "C": "3 B (1 at 1.53 and 2 at 1.60 Å) and 4 Ca at 2.73 Å"}, "shortest_distances_of_other_pairs_Å": {"Ca–B": 2.77, "Ca–Ca": 3.7}, "lowest_mixture_of_other_formulas": [{"formula": "CaB2C4", "space_group": "Amm2", "share_of_atoms": 0.467, "formation_energy_eV_per_atom": -0.321, "structure_is_from": "our own calculations"}, {"formula": "CaB6", "space_group": "Pm-3m", "share_of_atoms": 0.311, "formation_energy_eV_per_atom": -0.477, "structure_is_from": "the Materials Project"}, {"formula": "Ca2C3", "space_group": "C2/m", "share_of_atoms": 0.222, "formation_energy_eV_per_atom": -0.28, "structure_is_from": "our own calculations"}], "energy_above_that_mixture_meV_per_atom": -71}, "structure": {"cell": {"a": 5.346, "c": 7.391}, "sites": [["Ca", "4a", 0, 0, 0.25], ["B", "8h", 0.1385, 0.6385, 0], ["C", "8h", 0.3404, 0.8404, 0]], "relaxed_in": "r²SCAN", "before_relaxation": {"source": "a calculated one from the Materials Project", "space_group": "I4/mcm", "cell": {"a": 5.348, "c": 7.408}, "sites": [["Ca", "4a", 0, 0, 0.25], ["B", "8h", 0.1385, 0.6385, 0], ["C", "8h", 0.3404, 0.8404, 0]]}}, "notes_on_the_results": {"notes": ["With a gap as narrow as this crystal's, r²SCAN can put the wrong valley lowest, as it does in Ge.", "Through its 8 C, Ca shares faces with 2 Ca, edges with 4 Ca and 8 B, and corners with 8 Ca and 8 B. Through its 3 C, B shares edges with 4 Ca and 1 B, and corners with 4 Ca and 4 B (B–C–B 139°).", "Learned potentials relaxed some other structures of this formula and put them higher, and DFT didn't calculate them. The nearest are in space groups Pnnm and P4_2/mmc, and are estimated to lie about 125 and 175 meV per atom higher.", "The relaxed crystal is itself among the listed phases, one from the Materials Project, and the Materials Project or the COD lists a sample in its space group.", "No moments survive from a start with parallel spins.", "The band gap is indirect, from a point near k = (0.3, 0.3, 0) to a point near k = (0, 0, 0.82). The least direct gap lies at a point near k = (0.03, 0.03, 0.85). Here k is in the reciprocal axes of the conventional cell.", "At its size, the gap in r²SCAN is typically 20 to 40% too narrow, by our tests, and can be under half the real one."]}, "run_times": {"relaxation_and_ground_state": ["r²SCAN single point, 2 runs (10 atoms): 6 s (7×7×7 k-mesh) and 8 s (5×5×5 k-mesh, spin-polarised) on 4 vCPUs.", "r²SCAN relaxation (10 atoms, 192 k-points, 6 steps): 6 s on 4 vCPUs (Intel Xeon 6975P-C).", "r²SCAN single point with band energies, 4 runs (10 atoms, 192 k-points): from 6 s (bands at 7 k-points) to 12 s (bands at 108 k-points) on 4 vCPUs (AMD EPYC), summing to 37 s.", "Together these used 3.8 vCPU-minutes."]}}